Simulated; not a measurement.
{"formula": "In2GaAs3", "space_group": "I-4m2", "property": "pair of antisites", "of": {"defect": "Ga and In on each other's sites", "charge": 0}, "method": {"name": "r²SCAN+rVV10 supercell, relaxed in a fixed cell", "program": "dft", "known_error": "It wasn't checked against measurement; in our tests larger cells changed it by up to 0.52 eV, and may change it by more where the two atoms aren't neighbours or leave their sites."}, "notes": ["Two nearby atoms of unlike elements, from among As, Ga and In, were exchanged in a supercell of 60 atoms that repeats every 11.1 Å, and all atoms were relaxed in the fixed cell.", "Only the neutral defect was calculated, though in a crystal with a gap a charged one may cost less.", "An element's sites are numbered in the order in which the structure lists them."], "caution": "Some of these results are doubtful; see the notes after them.", "structure": {"cell": {"a": 4.19, "c": 17.892}, "sites": [["In", "4e", 0, 0, 0.3373], ["Ga", "2a", 0, 0, 0], ["As", "2c", 0, 0.5, 0.25], ["As", "4f", 0, 0.5, 0.5748]], "relaxed_in": "r²SCAN+rVV10", "starting_structure": "a calculated one from the Materials Project"}, "values": {"energy_to_exchange_two_nearby_atoms_eV": -0.12}, "ground_state": {"method": "r²SCAN+rVV10", "program": "dft", "energy_above_hull_meV_per_atom": 21, "magnetic_order": "none"}, "notes_on_the_results": {"notes": ["The cheapest pair is Ga–In (4.15 Å), whose exchange takes −0.12 eV. Since that is below zero, the crystal is lower with some atoms exchanged than in this order.", "The mean distance to the atoms that were nearest to each site goes from 2.49 to 2.64 Å with In on Ga's site (4 As) and from 2.62 to 2.47 Å with Ga on In's site (4 As).", "The crystal's gap in r²SCAN+rVV10 is 0.25 eV, and the swap leaves no level deep in it, and no free electrons or holes.", "A learned potential (PET-OMat) gave DFT its first guess, and found no other low minimum by pushing the atoms around this pair, leaving aside any in which it goes back. Further pairs were relaxed only with that potential, which puts As2–In (2.62 Å), As2–Ga (2.49 Å), As1–In (2.61 Å) and As1–Ga (4.94 Å) higher, though it can misrank them.", "The remaining notes are on the crystal's structure and ground state.", "In r²SCAN+rVV10, a gap as narrow as this crystal's is often half the real one, or less."]}, "run_times": {"this_property": ["The learned potential PET-OMat, relaxations of a supercell with an antisite pair (60 atoms, 5 defect positions): 24 s on 16 vCPUs (AMD EPYC).", "r²SCAN+rVV10 relaxation in a fixed cell, 2 runs (60 atoms, 8 k-points, 4 steps): 49 to 62 s each on 16 vCPUs.", "r²SCAN+rVV10 single point, 4 runs: from 12 s (6 atoms, 360 k-points) to 2.9 min (60 atoms, 36 k-points) on 16 vCPUs (Intel Xeon), summing to 6.2 min.", "r²SCAN+rVV10 single point (6 atoms, 80 k-points): 9 s on 4 vCPUs (Intel Xeon).", "Together these used 2.3 vCPU-hours.", "Its runs, timed or not, include those on the perfect crystal."]}}